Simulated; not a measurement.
{"formula": "Ga4Se3S", "space_group": "P6_3mc", "property": "Seebeck coefficient against doping and temperature", "of": {"carriers": "holes"}, "method": {"name": "Boltzmann equation at a constant relaxation time, on HSE06's bands with spin–orbit coupling, as our own script fitted them to its levels and r²SCAN's", "program": "The DFT code and BoltzTraP2 26.3.1", "known_error": "In our only tests with gaps over 1 eV in r²SCAN, on three oxides and TiCoSb, whose gaps reach 2.2 eV, it fell short of all 14 measured coefficients, typically by a third. Our checks add no k-points between the lines that a note describes, so a value can occasionally be off by several times what they show, above all where many bands cross near an edge, as in a supercell."}, "notes": ["Each mass is that of one parabolic band with as many holes and the same conductivity or Seebeck coefficient.", "The values without an axis are for grains of all orientations side by side.", "While one sign of carrier conducts, the coefficient depends on how the relaxation time changes with energy, and not on its length. The second set of values has scattering in proportion to the density of states, which in doped crystals missed measurements by more, nearly always falling short, and sometimes had the wrong sign.", "The highest power factor is sought among the dopings of 10¹⁷ to 10²¹ per cm³ that give the coefficient the carriers' own sign, and leave the Fermi level within 0.5 eV of the gap.", "Doping only moves the Fermi level in the static crystal's bands, which is crude at 10²¹ per cm³. Phonon drag and polarons are left out, and whether the crystal can be so doped or so heated isn't calculated.", "The remaining notes are on the crystal's structure and ground state.", "The gap in r²SCAN+rVV10 is typically 20 to 30% too narrow, by our tests."], "structure": {"cell": {"a": 3.712, "c": 31.907}, "sites": [["Ga", "2a", 0, 0, 0], ["Ga", "2a", 0, 0, 0.0763], ["Ga", "2b", "1/3", "2/3", 0.2467], ["Ga", "2b", "1/3", "2/3", 0.3228], ["Se", "2a", 0, 0, 0.2098], ["Se", "2a", 0, 0, 0.3597], ["Se", "2b", "1/3", "2/3", 0.9632], ["S", "2b", "1/3", "2/3", 0.108]], "relaxed_in": "r²SCAN+rVV10", "starting_structure": "a calculated one, made by putting other elements into a structure from the Materials Project or the Crystallography Open Database and relaxing it with the learned potential PET-OMat"}, "values": {"net_doping_per_cm3": [1e+18, 1e+19, 1e+20, 1e+21], "seebeck_coefficient_microvolt_per_K": {"300 K": [452, 258, null, 19], "600 K": [537, 340, 154, 31], "900 K": [586, 389, 198, 46]}, "seebeck_coefficient_with_scattering_by_density_of_states_microvolt_per_K": {"300 K": [406, 214, null, 4], "600 K": [491, 295, null, null], "900 K": [540, 342, 154, null]}, "seebeck_coefficient_by_axis_microvolt_per_K": {"a": {"300 K": [466, 272, 108, 29], "600 K": [563, 366, 181, 57], "900 K": [620, 422, 232, 83]}, "c": {"300 K": [449, 255, null, null], "600 K": [null, null, null, null], "900 K": [null, null, null, null]}}, "conductivity_over_relaxation_time_1e18_per_ohm_m_s": {"300 K": [0.067, 0.66, 6.1, 40], "600 K": [0.06, 0.59, null, null], "900 K": [null, null, null, null]}, "conductivity_over_relaxation_time_by_axis_1e18_per_ohm_m_s": {"a": {"300 K": [0.017, 0.17, 1.7, 20], "600 K": [0.018, 0.18, 1.8, 20], "900 K": [0.018, 0.18, 1.8, 19]}, "c": {"300 K": [0.17, 1.6, 15, null], "600 K": [null, null, null, null], "900 K": [null, null, null, null]}}, "undoped_seebeck_coefficient_microvolt_per_K": {"900 K": null}, "undoped_seebeck_coefficient_with_scattering_by_density_of_states_microvolt_per_K": {"900 K": null}, "undoped_seebeck_coefficient_by_axis_microvolt_per_K": {"a": {"900 K": -808}, "c": {"900 K": null}}, "undoped_conductivity_over_relaxation_time_1e18_per_ohm_m_s": {"900 K": 5.2e-05}, "undoped_conductivity_over_relaxation_time_by_axis_1e18_per_ohm_m_s": {"a": {"900 K": 4.2e-05}, "c": {"900 K": null}}, "undoped_carriers_of_each_sign_per_cm3": {"900 K": 470000000000000.0}, "fermi_level_below_the_valence_band_top_eV": {"300 K": [-0.07, -0.01, 0.09, 0.43], "600 K": [-0.2, -0.08, 0.07, 0.42], "900 K": [-0.35, -0.17, 0.03, 0.41]}, "conductivity_mass_in_electron_masses": {"300 K": [0.42, 0.43, 0.47, 0.71], "600 K": [0.47, 0.48, null, null], "900 K": [null, null, null, null]}, "seebeck_mass_in_electron_masses": {"300 K": [0.72, 0.72, null, null], "600 K": [0.7, 0.7, 0.68, null], "900 K": [0.68, 0.68, 0.68, 0.51]}, "highest_power_factor_over_relaxation_time_1e10_W_per_m_K2_s": {"300 K": null, "600 K": null, "900 K": null}, "doping_at_that_power_factor_per_cm3": {"300 K": null, "600 K": null, "900 K": null}, "seebeck_coefficient_at_that_power_factor_microvolt_per_K": {"300 K": null, "600 K": null, "900 K": null}, "gap_of_these_bands_eV": 1.95}, "ground_state": {"method": "r²SCAN+rVV10", "program": "dft", "energy_above_hull_meV_per_atom": 8, "magnetic_order": "none"}, "notes_on_the_results": {"notes": ["The bands are r²SCAN's, corrected by a fit to HSE06's own levels at 35 k-points. Near the edges the fit misses a point that is left out of it by about 4 meV, on average.", "The bands have a gap of 1.95 eV, against a gap of 1.55 eV in r²SCAN with spin–orbit coupling.", "The sums count the calculated bands' states within 1.2 eV of the band edges, with BoltzTraP2's limit on the Fermi function's argument (fd._FD_XMAX) set to 60. For the second set, our script finds the mean squared velocity at each energy in bins of 0.005 meV, on up to eight randomly shifted k-meshes.", "BoltzTraP2 interpolated the bands from 283 k-points that symmetry leaves distinct, and misses further points near the edges by about 1 meV. The crystal's lattice planes lie up to 31.9 Å apart, so each k-point near a band edge was put on a line of 16 across the zone, at right angles to those planes. As a check, the sums were repeated with lines of half as many, and with a Fourier series that is smoother from one line to the next, each time with other random shifts. That changes the given tables of Seebeck coefficients and conductivities by 5% or less, with a coefficient's size taken as at least 86 μV/K and at most 500. Any that it changes by over 5%, or doesn't give, is null, as is an axis's coefficient wherever its conductivity is. So is any mass or power factor that rests on one, or itself changes by over 10%, or whose best doping isn't settled.", "The undoped values hang on the gap, and the coefficient above all on the assumption that electrons and holes have the same relaxation time. At 900 K they hold only for a perfect crystal, since a real one's defects can outnumber so few carriers. At 300 and 600 K so few carriers cross the gap that they aren't given."]}, "run_times": {"this_property": ["r²SCAN single point, 2 runs (16 atoms): 29 s (36 k-points) and 29 s (200 k-points) on 4 vCPUs (AMD EPYC).", "r²SCAN single point with band energies, 3 runs (16 atoms, 36 k-points): from 14 s (bands at 10 k-points) to 38 s (bands at 42 k-points) on 4 vCPUs, summing to 86 s.", "r²SCAN+SOC single point with band energies, 9 runs (16 atoms, 36 k-points): from 13 s (bands at 5 k-points) to 3.0 min (bands at 65 k-points) on 16 vCPUs, summing to 9.8 min.", "Gaussian-process model of a hybrid's correction to the bands, 3 runs: 1 to 2 s each on 4 vCPUs (Intel Xeon), summing to 4 s.", "HSE06+SOC single point with band energies, 5 runs (16 atoms, 25 k-points, bands at 6 k-points, light settings): 3.8 to 6.7 min each on 16 vCPUs, summing to 27 min.", "BoltzTraP2, band interpolation and Boltzmann transport, 3 runs (16 atoms, 36 bands): from 46 s (159 irreducible k-points) to 3.1 min (283 irreducible k-points) on 4 vCPUs (AMD EPYC), summing to 6.8 min.", "Together these used 10 vCPU-hours."]}}